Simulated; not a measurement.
{"formula": "MgTiIrGa", "space_group": "F-43m", "property": "band gap", "method": {"name": "HSE06, without phonons or spin–orbit coupling, but for the values that name the coupling", "program": "dft", "known_error": "In our tests on nine compounds of Pd, Pt or Ir without moments, none an oxide, fluoride or chloride, HSE06 missed the measured gap by 0.3 eV on average, either way."}, "notes": ["In our tests on eight semiconductors of Ru or Ir, HSE06's gaps were 0.3 eV wider than measured on average, and r²SCAN's were the nearer in six.", "HSE06's band edges were sought on its k-mesh, at points where the ground state's bands lie at or near their edges, and where its own levels pointed to a narrower gap. So a place that symmetry doesn't fix is usually taken from those bands, and is only rough.", "The change that spin–orbit coupling makes to the gap is from HSE06 made self-consistent with it.", "Coordinates of k are in the reciprocal axes of the conventional cell."], "values": {"band_gap_eV": 1.64, "gap_type": "indirect", "valence_top_at": "L", "conduction_bottom_at": "near k = (0.67, 0.67, 0)", "least_direct_gap_eV": 1.72, "least_direct_gap_at": "L", "band_gap_with_spin_orbit_eV": 1.49, "least_direct_gap_with_spin_orbit_eV": 1.66}, "structure": {"cell": {"a": 6.202}, "sites": [["Mg", "4a", 0, 0, 0], ["Ti", "4c", 0.25, 0.25, 0.25], ["Ir", "4b", 0.5, 0.5, 0.5], ["Ga", "4d", 0.75, 0.75, 0.75]], "relaxed_in": "r²SCAN", "starting_structure": "a calculated one from the Open Quantum Materials Database"}, "ground_state": {"method": "r²SCAN", "program": "dft", "energy_above_hull_meV_per_atom": 18, "band_gap_eV": 1.24, "band_gap_with_spin_orbit_eV": 1.16, "magnetic_order": "none"}, "run_times": {"this_property": ["HSE06 single point with band energies, 2 runs (4 atoms, bands at 2 k-points): 8 s (4×4×4 k-mesh) and 13 s (6×6×6 k-mesh) on 16 vCPUs (AMD EPYC).", "HSE06+SOC single point with band energies (4 atoms, 4×4×4 k-mesh, bands at 2 k-points): 29 s on 16 vCPUs (AMD EPYC).", "Together these used 13 vCPU-minutes."]}}